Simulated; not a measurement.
{"formula": "YCu3Fe4O12", "space_group": "Im-3", "property": "refractive index and optical absorption", "method": {"name": "r²SCAN+U by independent particles, moved to HSE06's gap, without excitons, local fields, phonons or spin–orbit coupling", "program": "dft", "known_error": "We have no test on magnets, and in our tests on 54 other crystals with direct gaps over 1.2 eV, it missed the refractive index measured below the gap by 3% on average."}, "notes": ["The onsets share the error of HSE06's gap. In our tests on 44 magnetic insulators of 3d metals, HSE06 missed the measured gap, mostly an edge of absorption, by 0.7 eV on average, and was usually too wide.", "The remaining notes are on the crystal's structure and ground state.", "The measured crystal that matches it was made under high pressure, and may be only metastable at normal pressure.", "r²SCAN binds monovalent Cu in oxides too weakly against divalent Cu and the metal, by about 0.1 eV for each Cu atom in our test against measurement. So it makes Cu₂O unstable against CuO and Cu, though the real one is stable.", "In our tests on oxides, the gap in r²SCAN with a U missed measured ones by 0.5 eV on average, and was about as often too wide as too narrow.", "r²SCAN+U can choose the wrong magnetic order, or give one to a crystal that really has none."], "caution": "Some of these results are doubtful; see the notes after them.", "structure": {"cell": {"a": 7.365}, "sites": [["Y", "2a", 0, 0, 0], ["Cu", "6b", 0, 0.5, 0.5], ["Fe", "8c", 0.25, 0.25, 0.25], ["O", "24g", 0, 0.1648, 0.3085]], "relaxed_in": "r²SCAN+U (U = 2.5 eV on Fe)", "starting_structure": "a measured one from the Crystallography Open Database"}, "values": {"refractive_index_at_long_wavelengths": 2.83, "electronic_permittivity": 7.99, "refractive_index_at_589_nm": 4.03, "abbe_number": null, "onset_of_direct_absorption_at_1_per_μm_eV": 2.07, "onset_above_band_gap_eV": 0.0, "onset_of_direct_absorption_at_10_per_μm_eV": 2.2, "direct_absorption_at_589_nm_per_μm": 3.0, "efficiency_of_an_ideal_solar_cell_0.5_μm_thick_by_direct_absorption_percent": 21.1}, "ground_state": {"method": "r²SCAN+U", "program": "dft", "energy_above_hull_meV_per_atom": 24, "magnetic_order": "antiferromagnetic"}, "notes_on_the_results": {"notes": ["Every transition is moved up by 1.09 eV, which makes the least direct gap 2.07 eV, as in HSE06. That is also its band gap.", "The transition across r²SCAN+U's least direct gap is weak: its Kane energy 2|p|²/m is 0.17 eV, as a mean over polarisations. Several states lie at each end, and the Kane energy is summed over those at one end. The first transition at that point whose mean Kane energy is 1 eV or more lies 0.25 eV higher.", "Up to 9 eV, the mean ε₂, smoothed, has peaks of 15 at 2.5 eV, 7.7 at 4.2 eV, 11 at 5.3 eV and 4.7 at 8.5 eV.", "Light of 589 nm lies above the direct gap, so the index there is the real part of a complex one, which we haven't tested and which can change fast with the wavelength. The index doesn't rise from 656 nm to 486, where it is 3.45 and 3.11, so it has no Abbe number.", "Sunlight (AM1.5G) offers 13.2 mA/cm² above the band gap of 2.07 eV, of which a film 500 nm thick on a mirror, with no reflection at its front, absorbs 13.0. With only the radiative loss of a perfect absorber with that gap, a film's efficiency would be 21.1%. That is as uncertain as the absorption near the edge.", "The shift exceeds the gap that it corrects, so the strength of the absorption near the edge is uncertain. Where that absorption is strong, the index is uncertain too, even at long wavelengths. In a magnet one shift for all transitions is crude, and those within an ion's own shell, which colour many such crystals, are missing."]}, "run_times": {"this_property": ["HSE06 single point with band energies (40 atoms, 3×3×3 k-mesh, bands at 2 k-points, spin-polarised): 4.0 min on 32 vCPUs (AMD EPYC).", "r²SCAN+U single point with independent-particle optics, 2 runs (40 atoms, 5×5×5 k-mesh, spin-polarised): 25 s (1 k-point for the optics, 99 empty bands) and 23 min (147 empty bands) on 16 vCPUs.", "Together these used 8.4 vCPU-hours."]}}